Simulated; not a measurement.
{"material": "amorphous SiO₂/largely crystalline HfO₂ with an oxide layer of 50% Ra and 50% Th", "family": "dipole layers between amorphous silica and largely crystalline hafnia", "design": {"dopant": "Ra", "codopant": "Th", "share": 50}, "added_cations_1e14_per_cm2": {"Ra": 3.63, "Th": 3.63}, "method": "Learned potentials made this structure. NEP89 quenched the two films, and PET-MAD relaxed them, and then, with every mass set to 25 u, melted the middle of the stack at 5000 K, held it at 3200 K for 4.5 ps, cooled it to 1400 K in 9 ps and then to 100 K, and relaxed it. r²SCAN at 500 eV (PAW, Γ point, dipole correction) then relaxed it for up to 12 steps, towards 0.12 eV/Å. Atoms tagged 0 stayed where the potentials put them, and those tagged 2 moved as one body. The undoped stacks' and crystalline oxides' values were calculated beforehand in the DFT code, with the same PAW files. A threshold shift is the vacuum step of a blank, which is the same stack with a layer of HfO₂, less this stack's.", "check_against_measurements": "This method missed its check: for six elements, differences between mean shifts were 0.32 V off, where 0.25 was allowed and predicting no change gives 0.44. That supports a large change's direction, and not its size. The other quantities are unchecked. No measured shift was compared for Ra. No measured shift was compared for Th.", "limits": "There is no silicon channel, gate metal or fixed charge, and the layer was put at the interface by hand. The potentials have no explicit long-range electrostatics. PET-MAD's energies favour large dipoles more than r²SCAN's do, so it probably exaggerates differences between layers. The slab's free faces can set its gap. The melt's height is fixed by an assumed volume for each oxide, which the added thickness mostly repeats.", "note": "This is one small glass. Its step scatters from glass to glass by 0.6 to 1.2 V, depending on the layer, so only the mean of many is a prediction. A state's shares are as the DFT code divides it among the atoms, and another division would give other shares.", "zero_of_the_shifts": "The blank only adds HfO₂ to HfO₂, which should shift nothing, yet its vacuum step lies 0.26 ± 0.05 V from that of the stack with no layer, for an unknown cause. So the zero of these shifts is unsure by about that much, and those from the blank were mostly more negative than the measured ones.", "threshold_shift_of_all_cells_V": {"mean": -0.759, "standard_error": 0.076, "cells": 128, "mean_from_the_stack_with_no_layer": -0.494}, "r2SCAN": {"vacuum_step_hafnia_less_silica_eV": 1.135, "slab_gap_eV": 2.681, "highest_filled_state_shares": {"O": 0.95, "Si": 0.0, "Hf": 0.04, "Ra": 0.0, "Th": 0.0}, "lowest_empty_state_shares": {"O": 0.58, "Si": 0.09, "Hf": 0.01, "Ra": 0.11, "Th": 0.21}, "threshold_shift_V": -2.425, "largest_force_left_eV_per_angstrom": 0.127, "dopants": {"Ra": {"effective_coordination_number": 5.86, "oxygen_bond_angstrom": 2.785, "share_of_its_oxygens_on_Si": 0.23, "share_of_its_oxygens_on_Hf": 0.73}, "Th": {"effective_coordination_number": 4.81, "oxygen_bond_angstrom": 2.257, "share_of_its_oxygens_on_Si": 0.58, "share_of_its_oxygens_on_Hf": 0.32}}, "Si_O_Si_bridges": 44, "oxygens_on_one_Si": 9, "O_O_bonds": 0}, "structure_from_the_learned_potentials": {"cell_angstrom": [10.5, 10.5, 30.0], "elements": "O O O Si O Si Si Si Si O O O Si O O Si O O Si O Si O O Si O Si O Si O Si O O O O O Si O O Si O Si O O O O O O Si O O O O O O O Si O Si Si Si Si O Si O O O O O Si O O O O Hf O Hf Hf O O O O O O O O O Hf Hf O O O Hf O Hf O O O O Hf O Hf O O O Hf O Hf Hf O O O O Hf Hf Hf O Hf Hf O Hf O O O Hf Hf Hf O O O Hf O Hf O O O O O O O O Hf O O O Ra O O O O Ra Th O O Th O O O O O Ra Ra Th Th O", "tags": "10100111100101111100001100001000111111010101001000010001111010110101010022122122122221112121112222212211211121221221111211112212122111212111122211111111111111111111", "positions_angstrom": [[3.243, 5.59, 9.692], [8.64, 5.703, 7.66], [1.676, 9.862, 9.581], [5.654, 4.928, 6.85], [6.681, 10.021, 8.96], [5.852, 0.867, 9.219], [1.324, 10.074, 11.175], [2.551, 6.75, 12.584], [1.732, 4.873, 9.328], [6.353, 4.644, 8.297], [8.553, 8.902, 7.542], [0.748, 3.271, 12.75], [1.719, 0.686, 8.641], [10.408, 4.601, 14.907], [6.69, 9.164, 14.625], [9.115, 8.884, 11.15], [4.419, 0.369, 9.799], [0.18, 9.003, 11.613], [2.967, 1.622, 6.072], [2.766, 3.223, 5.761], [8.082, 9.222, 9.039], [2.188, 3.916, 8.13], [8.398, 7.9, 10.007], [0.238, 4.746, 13.329], [8.873, 7.211, 5.513], [7.969, 4.474, 8.507], [9.904, 9.843, 5.501], [2.728, 4.519, 6.714], [0.879, 1.035, 11.811], [0.227, 0.651, 6.042], [0.451, 7.987, 6.882], [4.494, 1.259, 5.578], [6.724, 5.038, 11.98], [8.931, 10.178, 10.124], [8.413, 4.509, 10.035], [3.097, 7.266, 9.658], [1.432, 1.892, 9.672], [5.274, 9.719, 12.094], [8.563, 2.838, 6.119], [9.604, 2.321, 18.498], [8.208, 5.837, 6.089], [6.509, 1.786, 10.42], [2.876, 1.287, 7.666], [8.243, 2.868, 12.08], [8.455, 3.114, 7.733], [5.592, 3.574, 5.985], [2.206, 7.343, 11.052], [9.53, 8.482, 6.328], [0.432, 0.506, 7.658], [6.58, 5.996, 6.042], [1.726, 0.815, 5.38], [2.858, 9.893, 11.724], [4.114, 5.325, 6.976], [0.811, 6.047, 8.669], [7.326, 1.817, 5.704], [7.849, 9.729, 13.654], [3.039, 2.75, 11.543], [1.458, 2.61, 11.179], [4.284, 9.642, 10.864], [1.43, 6.865, 7.417], [6.953, 1.859, 12.031], [1.761, 5.754, 6.266], [8.178, 4.452, 11.644], [1.037, 4.146, 10.549], [8.563, 4.352, 5.433], [3.7, 5.605, 12.496], [5.712, 1.647, 7.817], [4.335, 8.24, 10.019], [5.797, 2.002, 6.246], [9.25, 10.05, 14.399], [2.737, 7.598, 8.047], [9.898, 2.016, 5.738], [8.159, 2.95, 22.807], [9.633, 9.949, 24.191], [4.021, 6.481, 18.935], [9.634, 2.949, 24.192], [1.795, 8.199, 23.088], [6.753, 6.473, 18.944], [0.428, 4.697, 24.559], [2.908, 6.449, 22.804], [6.759, 1.219, 20.953], [5.629, 6.451, 22.61], [8.487, 1.2, 24.62], [3.236, 4.699, 24.618], [8.157, 6.452, 22.808], [6.772, 9.84, 19.197], [7.982, 4.836, 19.143], [2.83, 8.148, 19.376], [0.428, 8.2, 24.562], [9.512, 4.533, 20.437], [5.628, 9.949, 22.611], [5.283, 9.997, 20.542], [4.227, 4.718, 20.845], [0.157, 6.408, 20.469], [0.382, 2.948, 22.604], [5.676, 1.199, 24.567], [2.91, 2.949, 22.803], [8.488, 8.201, 24.62], [4.382, 2.948, 24.194], [7.47, 0.603, 12.869], [7.046, 1.2, 23.095], [3.235, 1.2, 24.617], [8.488, 4.538, 17.117], [6.767, 4.747, 20.892], [7.047, 4.7, 23.094], [9.473, 1.247, 20.752], [5.403, 6.449, 20.522], [0.24, 9.996, 20.522], [0.379, 9.948, 22.605], [8.021, 8.263, 17.191], [0.38, 6.45, 22.605], [8.489, 4.702, 24.619], [8.121, 8.126, 19.407], [7.044, 8.2, 23.097], [1.798, 4.697, 23.088], [1.491, 1.231, 20.839], [2.851, 4.823, 19.327], [5.375, 2.991, 20.404], [4.194, 3.434, 18.679], [4.379, 9.949, 24.195], [4.281, 9.424, 18.536], [9.256, 9.916, 19.046], [1.532, 4.667, 20.933], [10.268, 3.362, 16.896], [1.796, 1.2, 23.088], [9.633, 6.45, 24.191], [9.297, 6.512, 18.922], [5.677, 4.698, 24.564], [6.94, 2.971, 18.984], [4.38, 6.448, 24.194], [5.632, 2.948, 22.61], [8.012, 1.14, 19.304], [5.686, 2.521, 12.786], [9.587, 8.172, 20.8], [3.235, 8.199, 24.616], [1.564, 8.211, 20.991], [0.428, 1.2, 24.559], [4.339, 1.213, 20.262], [1.274, 3.594, 18.547], [6.799, 8.08, 20.986], [0.25, 2.85, 20.381], [2.907, 9.949, 22.804], [8.156, 9.95, 22.807], [5.676, 8.199, 24.569], [2.963, 1.311, 17.929], [1.467, 9.648, 18.849], [9.158, 2.229, 15.606], [9.339, 5.167, 12.537], [4.234, 8.235, 20.839], [8.349, 6.405, 15.318], [0.205, 1.42, 14.194], [7.385, 0.73, 17.231], [1.906, 0.026, 14.46], [3.934, 9.876, 13.977], [4.723, 0.386, 15.835], [8.241, 8.64, 12.484], [1.535, 6.533, 18.981], [3.066, 7.869, 13.61], [1.197, 6.019, 13.101], [6.65, 2.637, 15.891], [10.292, 9.651, 16.821], [4.722, 4.11, 11.417], [6.09, 9.478, 17.006], [1.164, 2.171, 16.059]]}, "structure_after_r2SCAN": {"cell_angstrom": [10.5, 10.5, 30.0], "elements": "O O O Si O Si Si Si Si O O O Si O O Si O O Si O Si O O Si O Si O Si O Si O O O O O Si O O Si O Si O O O O O O Si O O O O O O O Si O Si Si Si Si O Si O O O O O Si O O O O Hf O Hf Hf O O O O O O O O O Hf Hf O O O Hf O Hf O O O O Hf O Hf O O O Hf O Hf Hf O O O O Hf Hf Hf O Hf Hf O Hf O O O Hf Hf Hf O O O Hf O Hf O O O O O O O O Hf O O O Ra O O O O Ra Th O O Th O O O O O Ra Ra Th Th O", "tags": "10100111100101111100001100001000111111010101001000010001111010110101010022122122122221112121112222212211211121221221111211112212122111212111122211111111111111111111", "positions_angstrom": [[3.28, 5.561, 9.646], [8.64, 5.703, 7.66], [1.614, 9.822, 9.516], [5.654, 4.928, 6.85], [6.681, 10.021, 8.96], [5.816, 0.84, 9.205], [1.288, 10.006, 11.117], [2.593, 6.654, 12.538], [1.747, 4.872, 9.341], [6.353, 4.644, 8.297], [8.553, 8.902, 7.542], [0.659, 3.175, 12.754], [1.719, 0.686, 8.641], [10.436, 4.802, 14.886], [6.43, 8.963, 14.308], [9.114, 8.792, 11.117], [4.352, 0.324, 9.672], [0.178, 8.9, 11.565], [2.967, 1.622, 6.072], [2.766, 3.223, 5.761], [8.082, 9.222, 9.039], [2.188, 3.916, 8.13], [8.388, 7.862, 9.939], [0.225, 4.687, 13.305], [8.873, 7.211, 5.513], [7.969, 4.474, 8.507], [9.904, 9.843, 5.501], [2.728, 4.519, 6.714], [0.832, 0.942, 11.778], [0.227, 0.651, 6.042], [0.451, 7.987, 6.882], [4.494, 1.259, 5.578], [6.714, 4.919, 11.941], [8.937, 10.134, 10.137], [8.446, 4.501, 10.014], [3.14, 7.23, 9.639], [1.47, 1.873, 9.698], [5.275, 9.832, 11.971], [8.563, 2.838, 6.119], [9.428, 2.538, 18.275], [8.208, 5.837, 6.089], [6.426, 1.748, 10.424], [2.876, 1.287, 7.666], [8.249, 2.752, 11.947], [8.455, 3.114, 7.733], [5.592, 3.574, 5.985], [2.253, 7.294, 11.017], [9.53, 8.482, 6.328], [0.432, 0.506, 7.658], [6.58, 5.996, 6.042], [1.726, 0.815, 5.38], [2.831, 9.816, 11.616], [4.114, 5.325, 6.976], [0.811, 6.047, 8.669], [7.326, 1.817, 5.704], [7.751, 9.544, 13.593], [3.016, 2.613, 11.666], [1.435, 2.55, 11.255], [4.273, 9.629, 10.784], [1.43, 6.865, 7.417], [6.971, 1.736, 12.035], [1.761, 5.754, 6.266], [8.179, 4.348, 11.615], [1.119, 4.114, 10.574], [8.563, 4.352, 5.433], [3.764, 5.53, 12.42], [5.712, 1.647, 7.817], [4.382, 8.207, 9.972], [5.797, 2.002, 6.246], [9.027, 9.723, 14.56], [2.737, 7.598, 8.047], [9.898, 2.016, 5.738], [8.206, 2.787, 22.407], [9.68, 9.786, 23.792], [4.091, 6.308, 18.532], [9.681, 2.786, 23.792], [1.842, 8.036, 22.688], [6.833, 6.26, 18.632], [0.475, 4.534, 24.159], [2.955, 6.286, 22.404], [6.812, 1.05, 20.547], [5.676, 6.288, 22.21], [8.534, 1.037, 24.22], [3.283, 4.536, 24.218], [8.204, 6.289, 22.408], [6.849, 9.686, 18.837], [8.07, 4.627, 18.85], [2.929, 7.973, 19.008], [0.475, 8.037, 24.162], [9.577, 4.468, 20.191], [5.675, 9.786, 22.211], [5.34, 9.842, 20.167], [4.262, 4.538, 20.427], [0.235, 6.278, 20.081], [0.429, 2.785, 22.204], [5.724, 1.036, 24.167], [2.958, 2.786, 22.403], [8.535, 8.038, 24.22], [4.429, 2.785, 23.794], [7.617, 0.468, 12.776], [7.093, 1.037, 22.696], [3.282, 1.037, 24.217], [8.325, 4.512, 16.779], [6.806, 4.566, 20.543], [7.094, 4.537, 22.694], [9.54, 1.06, 20.306], [5.462, 6.266, 20.142], [0.268, 9.835, 20.055], [0.426, 9.785, 22.205], [7.885, 8.012, 16.82], [0.427, 6.287, 22.205], [8.536, 4.539, 24.219], [8.151, 7.96, 19.004], [7.091, 8.038, 22.697], [1.844, 4.534, 22.688], [1.524, 1.09, 20.377], [2.896, 4.651, 18.903], [5.376, 2.807, 20.027], [4.216, 3.27, 18.217], [4.426, 9.786, 23.795], [4.333, 9.258, 18.142], [9.346, 9.752, 18.503], [1.606, 4.536, 20.534], [10.114, 3.384, 16.535], [1.843, 1.037, 22.688], [9.68, 6.287, 23.791], [9.396, 6.359, 18.517], [5.724, 4.536, 24.164], [6.897, 2.839, 18.645], [4.427, 6.285, 23.794], [5.679, 2.785, 22.21], [8.078, 0.995, 18.892], [5.728, 2.41, 12.806], [9.637, 8.044, 20.378], [3.282, 8.036, 24.216], [1.626, 8.018, 20.589], [0.475, 1.037, 24.159], [4.37, 1.038, 19.889], [1.261, 3.482, 18.188], [6.85, 7.926, 20.592], [0.275, 2.75, 20.007], [2.954, 9.786, 22.404], [8.203, 9.787, 22.407], [5.723, 8.036, 24.169], [2.757, 1.11, 17.621], [1.499, 9.365, 18.409], [8.979, 2.388, 15.175], [9.307, 5.081, 12.52], [4.298, 8.069, 20.473], [7.843, 6.207, 14.909], [-0.07, 1.106, 14.17], [7.333, 0.753, 16.906], [1.739, -0.263, 14.461], [3.816, 9.873, 13.884], [4.658, 0.41, 15.578], [8.237, 8.483, 12.425], [1.591, 6.397, 18.511], [3.074, 7.752, 13.593], [1.229, 5.897, 12.951], [6.241, 2.794, 16.021], [10.631, 8.238, 16.52], [4.723, 3.933, 11.41], [6.176, 9.47, 16.686], [0.969, 2.114, 15.756]]}, "run_times": ["melt and quench of 2 cells with the learned potential PET-MAD, 64 runs (164 atoms): 2,146 to 8,077 s each on 4 vCPUs (AMD EPYC, Intel Xeon).", "r²SCAN relaxation, 128 runs (164 atoms): 296 to 2,464 s each on 16 vCPUs (AMD EPYC, Intel Xeon).", "HSE06 single point, 4 runs (164 atoms): 992 to 1,272 s each on 16 vCPUs (Intel Xeon)."]}